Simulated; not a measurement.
{"formula": "Zr2CrCo3", "space_group": "R-3m", "property": "magnetic ground state among collinear orders", "method": {"name": "r²SCAN", "program": "dft", "known_error": "On metals of V to Ni other than oxides and halides in our tests, it told rightly whether a magnet has a net moment or is an antiferromagnet in 82 of 96, made strong magnets' net moments 14% too large on average, and gave moments to 13 of 22 that have no magnetic order. Its competing phases and elements may have used any of our builds. Put on one zero, their energies agreed within 0.13 meV per atom in nine of ten, but about one magnetic run in fifty ended in another state."}, "notes": ["The moments are spins alone, and a site's is that within a sphere whose radius is about 0.4 of its atom's shortest bond.", "The polarisation is averaged over about 0.1 eV.", "Moments that are too large can reverse the polarisation's sign, as they do in iron.", "r²SCAN puts the magnetic metals Cr, Fe and Co too low in energy beside many of their compounds, so one that has been made can seem unstable, most of all where that element is among its competing phases.", "In our tests r²SCAN made most magnetic metals' net moments too large, a few by over half. A weak moment can be several times too large, and even a large one may not be real."], "caution": "Some of these results are doubtful; see the notes after them.", "structure": {"cell": {"a": 4.973, "c": 12.175}, "sites": [["Zr", "6c", 0, 0, 0.3748], ["Cr", "3a", 0, 0, 0], ["Co", "9d", 0.5, 0, 0.5]], "relaxed_in": "r²SCAN", "starting_structure": "a calculated one from the Alexandria database"}, "values": {"magnetic_order": "ferromagnetic", "kind_of_order_is_decided_in_this_method": true, "net_moment_μB_per_formula_unit": 4.99, "magnetisation_T": 0.67, "site_moments_μB": {"Zr": -0.41, "Cr": 2.24, "Co": 1.42}, "spin_polarisation_at_fermi_level_percent": 4, "list_of_orders": [{"order": "parallel spins", "energy_meV_per_magnetic_atom": 0}, {"order": "spins opposed in 1/6 of the Co–Cr pairs at 2.49 Å and 1/3 of the Co–Co pairs at 2.49 Å", "energy_meV_per_magnetic_atom": 36}, {"order": "spins opposed in half of the Co–Cr pairs at 2.49 Å and none of the Co–Co pairs at 2.49 Å", "energy_meV_per_magnetic_atom": 51}, {"order": "Co opposed to Cr (spins opposed in all of the Co–Cr pairs at 2.49 Å and none of the Co–Co pairs at 2.49 Å)", "energy_meV_per_magnetic_atom": 64}]}, "ground_state": {"method": "r²SCAN", "program": "dft", "energy_above_hull_meV_per_atom": 107}, "notes_on_the_results": {"notes": ["By their coarse meshes of k-points, the list's energies can be several meV off.", "The opposed moments on Zr are too small to count in the order's name, and over 0.5 μB they would make it ferrimagnetic.", "This is the lowest state found from 12 collinear starts. The list's distances and energies, per Cr or Co atom, are from rougher runs with fewer k-points, on the structure relaxed from parallel spins. With the two compared states relaxed and with the full k-points, the best other state lies 19.7 meV per Cr or Co atom higher. The list leaves out further states, from +70 up.", "The best other state, which lay at +36 meV per Cr or Co atom in the rougher runs, has relaxed into a structure that differs from the ground state's by a strain of up to 3.1% and shifts of up to 0.03 Å. A start with parallel spins that is relaxed from there reaches no clearly lower form."]}}